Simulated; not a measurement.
{"formula": "Na2CaGe6O14", "space_group": "C2", "property": "band gap", "method": {"name": "HSE06, without phonons or spin–orbit coupling, but for the values that name the coupling", "program": "dft", "known_error": "In our tests on crystals other than halides to which it gave 4 to 6 eV, HSE06 missed 14 measured band gaps by 0.4 eV on average, nearly always too narrow, and 28 edges of absorption by as much, either way."}, "notes": ["Coordinates of k are in the reciprocal axes of the conventional cell."], "values": {"band_gap_eV": 4.77, "gap_type": "indirect", "valence_top_at": "zone-boundary point k = (0, 0, 0.5)", "conduction_bottom_at": "Γ", "least_direct_gap_eV": 4.99, "least_direct_gap_at": "Γ", "band_gap_with_spin_orbit_eV": 4.77}, "structure": {"cell": {"a": 14.053, "b": 8.228, "c": 4.851, "beta": 90.16}, "sites": [["Na", "4c", 0.2102, 0, -0.0025], ["Ca", "2a", 0, 0.6283, 0], ["Ge", "2a", 0, 0.2079, 0], ["Ge", "2b", 0, 0.9674, 0.5], ["Ge", "4c", 0.1235, 0.3365, 0.5047], ["Ge", "4c", 0.1642, 0.7123, 0.5217], ["O", "4c", 0.0443, 0.3806, 0.2338], ["O", "4c", 0.0641, 0.0622, 0.237], ["O", "4c", 0.0736, 0.8288, 0.6859], ["O", "4c", 0.1077, 0.1936, 0.7671], ["O", "4c", 0.1461, 0.5211, 0.6867], ["O", "4c", 0.1537, 0.706, 0.1758], ["O", "4c", 0.2314, 0.2941, 0.3315]], "relaxed_in": "r²SCAN", "starting_structure": "a calculated one from the Materials Project"}, "ground_state": {"method": "r²SCAN", "program": "dft", "energy_above_hull_meV_per_atom": 11, "band_gap_eV": 3.63, "magnetic_order": "none"}, "notes_on_the_results": {"notes": ["Spin–orbit coupling doesn't change the gap in r²SCAN on this structure, and so is taken not to change HSE06's."]}, "run_times": {"this_property": ["HSE06 single point with band energies (23 atoms, 36 k-points, bands at 3 k-points): 45 s on 16 vCPUs (Intel Xeon).", "r²SCAN+SOC single point with band energies (23 atoms, 36 k-points, with a search for the band edges over many further k-points): 98 s on 16 vCPUs (Intel Xeon).", "Together these used 38 vCPU-minutes.", "Of these, the runs added for a study of the band edges with spin–orbit coupling (methods run: r²SCAN+SOC) used 26 vCPU-minutes.", "A calculation may also rest on runs that weren't added for it."]}}